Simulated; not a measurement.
{"formula": "TiAu4", "space_group": "Immm", "property": "Mössbauer parameters", "of": {"nucleus": "197Au"}, "method": {"name": "r²SCAN", "program": "dft", "known_error": "Those of linear gold(I) were 11 to 38% too small, and those of square-planar gold(III) up to 1.9 mm/s off, most of all where the measured one is near zero. These runs use the DFT code's usual PAW data, as the ground state did."}, "notes": ["The hyperfine field rests on the calculated magnetic order, leaves out its orbital and dipolar parts, which can be as large, and isn't given as a value. It has hardly been tested at this nucleus, and may be several times off.", "Spin–orbit coupling is left out, which can move the gradients at and beside Au. In our tests it moved some heavy elements' by next to nothing, and Bi's in Bi₂Se₃ by over half.", "The gradients are those of the magnetic state, whose order, uneven filling of the orbitals or slight distortion can give a site a gradient or an asymmetry that the structure's symmetry forbids.", "The line was fitted to shifts from −1.47 to +2.45 mm/s, so one outside that range may be further off.", "The remaining notes are on the crystal's structure and ground state.", "r²SCAN can give a metal moments that are too large, or that the real one lacks, and can choose the wrong order."], "caution": "The crystal's structure or ground state is in some doubt; see the notes after the results.", "values": {"sites": {"Au1": {"isomer_shift_mm_per_s": null, "quadrupole_splitting_mm_per_s": 0.24, "Vzz_1e21_V_per_m2": 2.27, "asymmetry": 0.1, "Vzz_axis": "along c (along its bonds to Au and Ti)", "contact_hyperfine_field_T": null}, "Au2": {"isomer_shift_mm_per_s": null, "quadrupole_splitting_mm_per_s": -1.15, "Vzz_1e21_V_per_m2": -10.8, "asymmetry": 0.16, "Vzz_axis": "along c (towards a neighbouring Au)", "contact_hyperfine_field_T": null}}}, "structure": {"cell": {"a": 3.178, "b": 3.785, "c": 14.343}, "sites": [["Ti", "2a", 0, 0, 0], ["Au", "4i", 0, 0, 0.1973], ["Au", "4i", 0, 0, 0.4033]], "relaxed_in": "r²SCAN", "starting_structure": "a calculated one from the Alexandria database"}, "ground_state": {"method": "r²SCAN", "program": "dft", "energy_above_hull_meV_per_atom": 30, "magnetic_order": "ferromagnetic", "kind_of_order_is_decided_in_this_method": false}, "notes_on_the_results": {"notes": ["The parameters are for atoms at rest. Velocities are for the γ ray of 77.3 keV. The splitting has the sign of eQVzz, for the ground level's tabulated quadrupole moment Q of +547 mb (Stone, IAEA, INDC(NDS)-0833, 2021). A site's number counts its element's sites in the structure's order.", "At Au1 the isomer shift comes out as +0.71 mm/s.", "At Au1 the calculation gives a contact hyperfine field of −15.4 T, counted as positive along the crystal's net spin moment.", "At Au2 the isomer shift comes out as +2.73 mm/s.", "At Au2 the calculation gives a contact hyperfine field of −27.5 T, counted as positive along the crystal's net spin moment.", "By Löwdin's projections in the DFT code, Au1's d orbitals hold 9.74 electrons, and dxy + dx²−y² − (dxz + dyz)/2 − dz² is +0.04, with z along the axis of Vzz; Au2's d orbitals hold 9.65 electrons, and dxy + dx²−y² − (dxz + dyz)/2 − dz² is +0.01, with z along the axis of Vzz. These counts move charge from anions to cations, so they compare only between sites with like neighbours, and to about 0.03 electron. A positive imbalance makes Vzz more positive, but uneven p orbitals, which aren't counted, often outweigh it.", "The isomer shift is against a source in Pt, from the density at the nucleus by a straight line that is fitted to the measured shifts of 12 sites. It misses those by nearly a fifth of their range, so the shift isn't given as a value.", "The remaining notes are on the crystal's structure and ground state.", "The crystal lies 30 meV per atom above another structure of this formula, one from the Materials Project in space group I4/m.", "The magnetic order is undecided, since the lowest states are too close to rank with confidence."]}, "run_times": {"this_property": ["r²SCAN single point with electric field gradients (5 atoms, 5,120 k-points, spin-polarised): 2.0 min on 16 vCPUs (Intel Xeon).", "r²SCAN single point with electric field gradients on a coarser k-mesh as a check (5 atoms, 2,160 k-points, spin-polarised): 1.8 min on 4 vCPUs (Intel Xeon).", "r²SCAN single point (5 atoms, 1,600 k-points, spin-polarised): 47 s on 16 vCPUs (Intel Xeon).", "Together these used 52 vCPU-minutes."]}}